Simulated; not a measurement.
{"material": "amorphous Sc₂Si₂O₇ on Ge", "family": "amorphous insulators on silicon, germanium and other cubic channels", "design": {"channel": "Ge", "host": "Sc", "guest": "Si", "share": 0.5, "nitrogen": 0}, "what": "one cell of amorphous Sc₂Si₂O₇", "formula": "Sc20O70Si20", "method": "Quenched from the melt with the learned potential PET-MAD, which also gave the vibrations, and relaxed with its cell in r²SCAN (our DFT code). The gap with vibrations is from one snapshot, so its difference from the gap at rest is noisy. A gap is at Γ. It passes over one filled level for every 20 anions, and up to as many empty ones that are spread over fewer than ten atoms. The optical permittivity is from r²SCAN in VASP.", "check_against_measurements": {"summary": "This method failed its check, against internal photoemission from one group on 12 channels and photoemission from seven groups on silicon. Between channels, a change in the insulator's conduction edge over the channel's valence edge was 0.68 eV off (root mean square), where 0.5 was allowed and predicting no change gives 0.70. A change of insulator was 0.69 eV off for electrons, against 0.64, and 0.87 for holes, against 0.92. Without silica, both were about twice as far off as predicting no change. Against internal photoemission, the conduction edges of insulators other than silica lay 0.5 eV too low on silicon, on average, and 0.5 eV too high on germanium. Barriers for holes were 0.7 eV too high on average, and Al₂O₃'s and HfO₂'s on silicon 0.9 to 2.3 eV too high. Nine of the alloy channels weren't compared, SiGe among them. The channel's gap, which the barrier for electrons subtracts, is unchecked, as are the density, the permittivity and the bonds.", "properties": {}}, "caveats": ["By our own rule, a cell is partly crystallised if its cations' strongest Bragg peak is over half a perfect crystal's. Glassy ones have 0.15 to 0.4 of it, and some lie between.", "The hybrid's gaps of these glasses can miss those of real films by about 2 eV either way. Silica's is 9.9 eV against a measured 8.9 (Afanas'ev and Stesmans, 2000)."], "quench_ps": 14.1, "partly_crystallised": false, "density_g_cm3": 2.669, "optical_permittivity_zz": 2.811, "gap_ev": {"r2scan": 4.532, "hse06": 5.86, "dielectric_dependent_pbe0": 7.501, "dielectric_dependent_pbe0_with_vibrations": 7.101}, "cations": {"Sc": {"anions_around": 5.65, "median_bond_angstrom": 2.113}, "Si": {"anions_around": 4.05, "median_bond_angstrom": 1.633}}, "largest_force_left_ev_angstrom": 0.052, "structure_from_learned_potential": {"lattice_angstrom": [[11.821, 0.0, 0.0], [0.0, 11.821, 0.0], [0.0, 0.0, 11.821]], "sites_fractional": [["O", 0.536, 0.486, 0.8809], ["Sc", 0.4928, 0.5102, 0.506], ["O", 0.0814, 0.3594, 0.2596], ["O", 0.8411, 0.8711, 0.8048], ["Sc", 0.0151, 0.811, 0.4763], ["O", 0.5333, 0.9137, 0.7035], ["Sc", 0.9541, 0.5485, 0.9663], ["O", 0.3606, 0.0232, 0.3464], ["O", 0.0642, 0.2102, 0.0835], ["Si", 0.1765, 0.8721, 0.2186], ["O", 0.8667, 0.1174, 0.1715], ["Si", 0.5145, 0.8584, 0.8356], ["O", 0.4908, 0.5017, 0.6742], ["Si", 0.1875, 0.4059, 0.8552], ["O", 0.71, 0.5041, 0.7267], ["O", 0.2692, 0.6468, 0.6781], ["O", 0.4832, 0.1259, 0.7304], ["Si", 0.8425, 0.544, 0.7308], ["Sc", 0.7733, 0.8664, 0.9581], ["O", 0.1138, 0.5524, 0.1599], ["O", 0.2564, 0.2166, 0.271], ["Sc", 0.2048, 0.621, 0.0418], ["Sc", 0.4229, 0.5135, 0.2478], ["O", 0.4635, 0.7374, 0.7843], ["Si", 0.0175, 0.4708, 0.2076], ["O", 0.3114, 0.7665, 0.511], ["O", 0.204, 0.0847, 0.7387], ["O", 0.161, 0.2744, 0.8966], ["Sc", 0.2792, 0.924, 0.4478], ["Si", 0.251, 0.6428, 0.5368], ["O", 0.0099, 0.2414, 0.6978], ["O", 0.7441, 0.239, 0.0226], ["Si", 0.5515, 0.7414, 0.3971], ["O", 0.5072, 0.2378, 0.9208], ["O", 0.6608, 0.9678, 0.2528], ["Si", 0.0026, 0.767, 0.0594], ["O", 0.5499, 0.4424, 0.3508], ["Si", 0.2157, 0.3391, 0.2355], ["O", 0.0184, 0.9807, 0.7279], ["Si", 0.6349, 0.4169, 0.2375], ["O", 0.8727, 0.595, 0.6091], ["Sc", 0.8643, 0.2763, 0.1395], ["Si", 0.4123, 0.7496, 0.1901], ["O", 0.7475, 0.7942, 0.1246], ["O", 0.1187, 0.7767, 0.1359], ["O", 0.4536, 0.6827, 0.308], ["O", 0.2784, 0.6661, 0.8991], ["Si", 0.9285, 0.8693, 0.7025], ["Si", 0.1506, 0.9718, 0.6824], ["O", 0.9332, 0.5164, 0.3047], ["O", 0.1494, 0.4154, 0.7251], ["O", 0.2916, 0.1454, 0.0274], ["O", 0.6644, 0.751, 0.3153], ["Sc", 0.4561, 0.3762, 0.9845], ["O", 0.3662, 0.6375, 0.1245], ["O", 0.9201, 0.6654, 0.1011], ["O", 0.2435, 0.3465, 0.0939], ["O", 0.1187, 0.6507, 0.5015], ["O", 0.9016, 0.1165, 0.9192], ["O", 0.143, 0.9451, 0.5499], ["O", 0.5062, 0.8652, 0.4197], ["O", 0.5949, 0.3184, 0.7332], ["O", 0.9383, 0.4302, 0.0984], ["Sc", 0.0388, 0.1334, 0.8168], ["O", 0.2915, 0.4376, 0.2873], ["O", 0.5229, 0.8191, 0.1523], ["Sc", 0.9683, 0.5584, 0.4762], ["Si", 0.1857, 0.2356, 0.0293], ["Sc", 0.8222, 0.6542, 0.2508], ["O", 0.9159, 0.7156, 0.3836], ["O", 0.8971, 0.8812, 0.5709], ["O", 0.5596, 0.0727, 0.5246], ["O", 0.9431, 0.8857, 0.0411], ["O", 0.6908, 0.1432, 0.8236], ["O", 0.5658, 0.6555, 0.4983], ["Sc", 0.3701, 0.8179, 0.6639], ["Si", 0.0234, 0.3729, 0.6732], ["Sc", 0.3899, 0.5848, 0.805], ["Si", 0.4922, 0.0291, 0.6323], ["O", 0.1171, 0.4969, 0.9298], ["O", 0.7082, 0.2999, 0.2317], ["O", 0.1185, 0.0338, 0.9402], ["O", 0.8557, 0.6101, 0.8511], ["O", 0.1564, 0.9967, 0.1716], ["O", 0.3122, 0.8402, 0.2059], ["O", 0.7177, 0.0255, 0.0109], ["O", 0.7109, 0.5286, 0.2229], ["O", 0.5129, 0.1241, 0.2136], ["Sc", 0.5291, 0.0257, 0.366], ["Sc", 0.3409, 0.0994, 0.1991], ["Sc", 0.0082, 0.0485, 0.0763], ["Si", 0.7673, 0.1328, 0.9374], ["O", 0.0156, 0.4159, 0.5459], ["O", 0.6214, 0.834, 0.9092], ["O", 0.06, 0.7043, 0.9494], ["O", 0.3215, 0.4311, 0.8779], ["O", 0.0212, 0.7656, 0.7026], ["O", 0.4119, 0.9309, 0.8898], ["Sc", 0.1485, 0.7179, 0.7947], ["Sc", 0.6786, 0.1178, 0.1595], ["O", 0.2229, 0.8705, 0.7506], ["O", 0.5257, 0.4186, 0.1411], ["Sc", 0.2764, 0.0326, 0.889], ["Si", 0.5692, 0.2041, 0.8036], ["Si", 0.5902, 0.4527, 0.7572], ["Si", 0.651, 0.8398, 0.2052], ["O", 0.3339, 0.5475, 0.4865], ["O", 0.1427, 0.8584, 0.3496], ["O", 0.3677, 0.978, 0.5943], ["O", 0.9294, 0.4366, 0.757]]}, "structure_after_r2scan": {"lattice_angstrom": [[11.433, 0.192, 0.055], [0.192, 12.273, 0.088], [0.055, 0.088, 11.448]], "sites_fractional": [["O", 0.5382, 0.4572, 0.8811], ["Sc", 0.5105, 0.5304, 0.5041], ["O", 0.0979, 0.3939, 0.2438], ["O", 0.8394, 0.8428, 0.8226], ["Sc", 0.012, 0.7995, 0.4932], ["O", 0.5305, 0.9014, 0.7326], ["Sc", 0.9613, 0.5614, 0.9551], ["O", 0.3483, 0.0567, 0.3683], ["O", 0.0456, 0.2241, 0.093], ["Si", 0.1618, 0.8787, 0.2252], ["O", 0.8602, 0.1305, 0.1845], ["Si", 0.5055, 0.8374, 0.8631], ["O", 0.505, 0.486, 0.6666], ["Si", 0.1838, 0.3971, 0.8238], ["O", 0.7198, 0.4265, 0.7244], ["O", 0.2958, 0.6202, 0.66], ["O", 0.4464, 0.0977, 0.7744], ["Si", 0.8446, 0.4889, 0.7126], ["Sc", 0.7727, 0.8592, 0.981], ["O", 0.0814, 0.565, 0.1064], ["O", 0.3121, 0.3045, 0.2751], ["Sc", 0.2255, 0.639, 0.0592], ["Sc", 0.4271, 0.5496, 0.25], ["O", 0.4669, 0.7228, 0.8014], ["Si", 0.0069, 0.4811, 0.1833], ["O", 0.3052, 0.76, 0.4999], ["O", 0.2122, 0.0416, 0.7583], ["O", 0.1476, 0.2765, 0.8811], ["Sc", 0.278, 0.9236, 0.4473], ["Si", 0.2608, 0.6352, 0.518], ["O", 0.0383, 0.2099, 0.6536], ["O", 0.7345, 0.2285, 0.019], ["Si", 0.5405, 0.7665, 0.4204], ["O", 0.4885, 0.2282, 0.9446], ["O", 0.6686, 0.9907, 0.2925], ["Si", 0.0083, 0.7791, 0.0438], ["O", 0.5648, 0.4724, 0.3512], ["Si", 0.2307, 0.3817, 0.1957], ["O", 0.0276, 0.9461, 0.7562], ["Si", 0.6432, 0.4496, 0.2253], ["O", 0.8522, 0.5507, 0.5881], ["Sc", 0.8646, 0.284, 0.1215], ["Si", 0.4207, 0.7866, 0.2026], ["O", 0.7623, 0.8256, 0.164], ["O", 0.1216, 0.7804, 0.1369], ["O", 0.4617, 0.7087, 0.3175], ["O", 0.2847, 0.6331, 0.9032], ["Si", 0.929, 0.8514, 0.7161], ["Si", 0.163, 0.9325, 0.6993], ["O", 0.9269, 0.5298, 0.2859], ["O", 0.1697, 0.3808, 0.6849], ["O", 0.2931, 0.1457, 0.0568], ["O", 0.6666, 0.7769, 0.3537], ["Sc", 0.4331, 0.3721, 0.9943], ["O", 0.3857, 0.686, 0.1241], ["O", 0.9023, 0.6964, 0.0721], ["O", 0.237, 0.337, 0.0619], ["O", 0.1227, 0.6321, 0.4972], ["O", 0.8976, 0.1134, 0.905], ["O", 0.1419, 0.9286, 0.561], ["O", 0.4845, 0.8863, 0.4321], ["O", 0.5504, 0.2877, 0.7316], ["O", 0.9253, 0.4355, 0.0787], ["Sc", 0.0444, 0.1216, 0.7947], ["O", 0.2862, 0.5028, 0.1741], ["O", 0.5312, 0.8619, 0.1805], ["Sc", 0.9708, 0.5449, 0.462], ["Si", 0.1671, 0.2178, 0.0155], ["Sc", 0.8225, 0.6747, 0.249], ["O", 0.9154, 0.7104, 0.391], ["O", 0.8899, 0.8803, 0.5848], ["O", 0.5496, 0.072, 0.5664], ["O", 0.9554, 0.9003, 0.0312], ["O", 0.6694, 0.1267, 0.8272], ["O", 0.5364, 0.6897, 0.5345], ["Sc", 0.3926, 0.7894, 0.6535], ["Si", 0.0433, 0.34, 0.6312], ["Sc", 0.4054, 0.5661, 0.8043], ["Si", 0.4761, 0.0115, 0.6642], ["O", 0.1047, 0.5055, 0.8588], ["O", 0.7257, 0.341, 0.2211], ["O", 0.1283, 0.0914, 0.9548], ["O", 0.8549, 0.5627, 0.8273], ["O", 0.1237, 0.9959, 0.1786], ["O", 0.3075, 0.8649, 0.2304], ["O", 0.7214, 0.022, 0.0226], ["O", 0.7009, 0.5668, 0.2066], ["O", 0.5244, 0.1503, 0.2477], ["Sc", 0.5241, 0.0471, 0.3972], ["Sc", 0.354, 0.1543, 0.2292], ["Sc", 0.9936, 0.0592, 0.082], ["Si", 0.7602, 0.1234, 0.9356], ["O", 0.0279, 0.3959, 0.505], ["O", 0.615, 0.8181, 0.9433], ["O", 0.0726, 0.7156, 0.9364], ["O", 0.3204, 0.4182, 0.8572], ["O", 0.0191, 0.745, 0.6902], ["O", 0.3985, 0.9086, 0.9237], ["Sc", 0.152, 0.6748, 0.7819], ["Sc", 0.6868, 0.1217, 0.1715], ["O", 0.2345, 0.8224, 0.7452], ["O", 0.523, 0.4439, 0.1403], ["Sc", 0.306, 0.045, 0.9084], ["Si", 0.5413, 0.1868, 0.8216], ["Si", 0.5868, 0.4116, 0.755], ["Si", 0.6594, 0.8693, 0.2451], ["O", 0.3482, 0.5539, 0.44], ["O", 0.1272, 0.8579, 0.3584], ["O", 0.3624, 0.9545, 0.6099], ["O", 0.9422, 0.3898, 0.7211]]}, "run_times": ["r²SCAN and HSE06 on the channel's crystal in our DFT code (8 atoms): 44 s on 16 vCPUs (Intel Xeon).", "melt, quench and vibrations of the glass with PET-MAD, 6 runs (110 atoms): 1,724 to 2,504 s each on 4 vCPUs (AMD EPYC).", "r²SCAN relaxation of the glass in our DFT code, 6 runs (110 atoms): 144 to 370 s each on 16 vCPUs (AMD EPYC, Intel Xeon).", "levels of the glass in our DFT code, once with HSE06 and twice with dielectric-dependent PBE0, 6 runs (110 atoms): 204 to 1,012 s each on 16 vCPUs (AMD EPYC).", "melt and quench of the insulator on the channel with PET-MAD, 10 runs (236 atoms): 1,069 to 1,780 s each on 16 vCPUs (AMD EPYC).", "r²SCAN relaxation of the stack in our DFT code, 10 runs (236 atoms): 254 to 833 s each on 16 vCPUs (AMD EPYC, Intel Xeon)."]}